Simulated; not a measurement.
{"formula": "C28H24CoN4O10", "space_group": "P-1", "property": "band gap", "method": {"name": "HSE06, without phonons or spin–orbit coupling", "program": "dft", "known_error": "In our tests on 44 magnetic insulators of 3d metals, HSE06 missed the measured gap, mostly an edge of absorption, by 0.7 eV on average, and was usually too wide."}, "notes": ["Whether the gap is direct is judged in the zone of the magnetic cell, which is twice as large as the crystal's primitive cell and folds its bands.", "Excitations within a partly filled d shell can absorb light far below this gap.", "The remaining notes are on the crystal's structure and ground state.", "r²SCAN+rVV10 can choose the wrong magnetic order, or give one to a crystal that really has none."], "structure": {"cell": {"a": 7.235, "b": 9.048, "c": 9.824, "alpha": 81.29, "beta": 81.98, "gamma": 77.67}, "sites": [["N", "2i", 0.1085, 0.6976, 0.1715], ["N", "2i", 0.3759, 0.3829, 0.8552], ["H", "2i", -0.0005, 0.3637, 0.3109], ["H", "2i", 0.08, 0.5113, 0.085], ["H", "2i", 0.0826, 0.7407, 0.5048], ["H", "2i", 0.0961, 0.1237, 0.179], ["H", "2i", 0.1573, 0.8692, 0.2684], ["H", "2i", 0.1741, 0.0215, 0.4384], ["H", "2i", 0.2349, 0.1756, 0.0476], ["H", "2i", 0.3364, 0.1814, 0.799], ["H", "2i", 0.4198, 0.5898, 0.8965], ["H", "2i", 0.4185, 0.2556, 0.5495], ["H", "2i", 0.4346, 0.0696, 0.2548], ["H", "2i", 0.5118, 0.6785, 0.6518], ["Co", "1a", 0, 0, 0], ["C", "2i", 0.0258, 0.5399, 0.4318], ["C", "2i", 0.0308, 0.4758, 0.3096], ["C", "2i", 0.0745, 0.6841, 0.4166], ["C", "2i", 0.0712, 0.5555, 0.1823], ["C", "2i", 0.1165, 0.7593, 0.2875], ["C", "2i", 0.1944, 0.9435, 0.7127], ["C", "2i", 0.3174, 0.011, 0.4648], ["C", "2i", 0.3538, 0.9707, 0.6029], ["C", "2i", 0.3777, 0.2895, 0.7588], ["C", "2i", 0.424, 0.5215, 0.8143], ["C", "2i", 0.4234, 0.3346, 0.6205], ["C", "2i", 0.4736, 0.5677, 0.6767], ["C", "2i", 0.4627, 0.04, 0.3623], ["C", "2i", 0.4741, 0.476, 0.5736], ["O", "2i", 0.0743, 0.8734, 0.6854], ["O", "2i", 0.1384, 0.7736, 0.0489], ["O", "2i", 0.1845, 0.0877, 0.0989], ["O", "2i", 0.1908, -0.0016, 0.8243], ["O", "2i", 0.3252, 0.3422, 0.9851]], "relaxed_in": "r²SCAN+rVV10", "starting_structure": "a measured one from the Crystallography Open Database"}, "values": {"band_gap_eV": 2.78, "gap_type": "direct", "least_direct_gap_eV": 2.78}, "ground_state": {"method": "r²SCAN+rVV10", "program": "dft", "energy_above_hull_meV_per_atom": 295, "band_gap_eV": 1.14, "magnetic_order": "antiferromagnetic"}, "run_times": {"this_property": ["HSE06 single point with band energies (134 atoms, 6 k-points, bands at 2 k-points, spin-polarised): 3.2 min on 32 vCPUs (AMD EPYC)."]}}